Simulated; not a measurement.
{"formula": "Mo2TeSe2S", "space_group": "P3m1", "property": "surface energy and work function", "of": {"face": "(0 0 0 1)", "terminations": ["Se, with Mo at 1.65 Å, Se at 3.30 Å, Se at 6.53 Å, Mo at 8.18 Å, Se at 9.83 Å and Te at 13.22 Å beneath it as cut", "S, with Mo at 1.51 Å, S at 3.02 Å and Te at 6.31 Å beneath it as cut"]}, "method": {"name": "r²SCAN+rVV10 on a slab", "program": "dft", "known_error": "In our r²SCAN tests, work functions were 0.2 eV too low on average and up to 0.7 (37 faces of 16 crystals), and five elements' mean surface energies within 21% of measurement; compounds' are untested."}, "notes": ["The surface stress is rough: in our test on one face of a metal, it went from 0.8 to 1.9 N/m with the mesh and the thickness.", "Layers, chains or molecules can stay where they began, with forces under the limit, so the outer atoms' moves are unsure.", "The cut breaks no bond between nearest neighbours.", "The slab's two sides differ, so its energy and stress are their means, and any pair of numbers is in the order of the terminations.", "The slab is bare and stoichiometric. A learned potential (PET-OMat) chose its cut, and r²SCAN+rVV10 relaxed it from the crystal's own positions, with its middle held. A reconstruction may have been missed, and no other thickness was tried.", "The values leave out spin–orbit coupling."], "caution": "The crystal's structure or ground state is in some doubt; see the notes after the results.", "values": {"mean_surface_energy_J_per_m2": 0.19, "cleavage_energy_meV_per_A2": 23.9, "work_function_eV": [4.72, 5.14], "mean_tensile_surface_stress_averaged_over_directions_N_per_m": 0.1, "outer_atoms_move_out_from_slab_middle_A": [{"Se": 0.01}, {"S": 0.01}]}, "structure": {"cell": {"a": 3.324, "c": 26.439}, "sites": [["Mo", "1a", 0, 0, 0], ["Mo", "1a", 0, 0, 0.4855], ["Mo", "1b", "1/3", "2/3", 0.2386], ["Mo", "1b", "1/3", "2/3", 0.7473], ["Te", "1a", 0, 0, 0.6761], ["Te", "1a", 0, 0, 0.8185], ["Se", "1a", 0, 0, 0.1761], ["Se", "1a", 0, 0, 0.301], ["Se", "1b", "1/3", "2/3", 0.423], ["Se", "1b", "1/3", "2/3", 0.548], ["S", "1b", "1/3", "2/3", 0.0571], ["S", "1b", "1/3", "2/3", 0.9429]], "relaxed_in": "r²SCAN+rVV10", "starting_structure": "a calculated one from the Alexandria database", "slab": {"atoms": 12, "thickness_A": 26.4, "surface_cell": {"a": 3.32, "b": 3.32, "gamma": 120.0}}}, "ground_state": {"method": "r²SCAN+rVV10", "program": "dft", "energy_above_hull_meV_per_atom": 43, "magnetic_order": "none"}, "notes_on_the_results": {"notes": ["Another cut of this face gives 0.2 J/m², as the mean of its two sides.", "The remaining notes are on the crystal's structure and ground state.", "The crystal's relaxation moved far from the starting structure.", "The ground state's bands, in r²SCAN+rVV10, touch or overlap only slightly, and that functional can close a real gap."]}, "run_times": {"this_property": ["The learned potential PET-OMat, first guess at the structure, which DFT may not use (12 atoms): 9 s on 4 vCPUs (Intel Xeon).", "The learned potential PET-OMat, screening and relaxations of candidate slabs (at most 112 atoms, 15 faces): 2.6 min on 16 vCPUs (Intel Xeon).", "r²SCAN+rVV10 relaxation in a fixed cell, 2 runs (12 atoms, 121 k-points, cell with vacuum): 8 s (4 steps) and 16 s (5 steps) on 16 vCPUs.", "r²SCAN+rVV10 single point, 3 runs (12 atoms): from 7 s (289 k-points, cell with vacuum) to 25 s (867 k-points) on 16 vCPUs, summing to 46 s.", "Together these used 61 vCPU-minutes.", "These runs were for 2 cuts of its faces together."]}}